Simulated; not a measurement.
{"property": "core-level binding energies and their shifts (XPS)", "surface": "hydroxylated anatase TiO₂(001), with 4.7 terminal OH per nm²", "species": "butanal (butanal), adsorbed whole. Its O is bonded to 1 Ti of the surface; 1 of its C is bonded to 1 O of the surface. Within the slab 3 Ti–O bonds opened and 3 Ti–O bonds formed.", "structure_from": "r²SCAN+rVV10 in our DFT code relaxed it, after a search with a learned potential. It's the lowest structure found in which the adsorbate stays whole, but the search also met a lower product of a reaction. In that functional it lies at -0.85 eV from the clean slab and the free adsorbate.", "series": ["Core levels after adsorption of aldehydes and ketones on hydroxylated anatase TiO₂(001), with 4.7 terminal OH per nm², changing the groups on the carbonyl", "Core levels after adsorption of butanal on hydroxylated crystalline oxides, changing the oxide"], "slab": "The slab was cut from the bulk crystal, with 4 trilayers, of which the lowest 2 are held. Split water has opened every third row of its Ti–O–Ti bridges, at places that were sought with the learned potential PET-MAD and ranked in r²SCAN+rVV10. Its back has the same ending, which is held too. Here its cell has 20 H, 79 O, 36 Ti and 4 C in all, on 1.28 nm², which makes 0.78 of the added species per nm². The spacing of the opened rows is this cell's, and the slab leaves out the real clean face's reconstruction. One OH in six gives no hydrogen bond.", "definition": "A binding energy is the energy that takes one electron out of that atom's core shell, with the other electrons relaxed and the nuclei held, as in the main line of an X-ray photoelectron spectrum (XPS). It counts from the clean face's vacuum level, with the substrate's own lines held where they are on the clean face, as spectra are aligned in practice. A measured spectrum counts from the sample's Fermi level, and so lies several eV lower, so it's the distances between the lines here, the substrate's included, that compare with one. A shift is this line less the other, so that a positive one is a higher binding energy. Its initial-state part is the change in the depth of the shell's Kohn–Sham level without a hole, and its final-state part is the rest, which is negative where the hole is better screened. Satellites, multiplets and vibrations are left out.", "method": "Plane-wave PAW DFT in VASP 6.6.1, in r²SCAN, HSE06 and PBEsol, all on that one structure, with a cutoff of 450 eV, real-space projectors, Gaussian smearing of 0.05 eV, a shifted 2×2 mesh, and the Coulomb kernel cut off across the vacuum. The PAW files are H, O, Ti_sv and C. Each energy is the difference of two self-consistent total energies, with and without the hole (ΔSCF). The hole is spherical and has no spin, and the rest of the core is frozen. The runs have no spin. The electron leaves the slab. Our own classical correction turns the thin slab, with a hole in every cell, into a thick solid with one hole. It treats the hole as a charge in a layered dielectric (after Komsa and Pasquarello, Phys. Rev. Lett. 110, 095505, 2013), whose permittivity is the slab's own answer to a field in r²SCAN. With a hole the bands' fillings are held, with few or no empty bands, so VASP's warnings of too few bands and of their order are expected. The energy is minimised until a step gains under 3 meV, or for at most 16 steps (twice, if those still gain over 30), in PBEsol from the ground state's orbitals, and then in each other functional from the last one's. That aims at the state which grows out of the ground state, though where the hole pulls an empty level down, electrons can drift into it. HSE06 took one point of that mesh, plus r²SCAN's change from there to the whole mesh. Charges are Bader's, from critic2, and count the hole's own. They're only a rough guide to a shift, since a hole makes its atom's basin swell, and the border between two atoms of one element moves easily. So a species' gain of Bader electrons overstates what the hole draws from the slab, most of all where its atom is bonded to the surface. A bond here is a distance within about 0.4 Å of the sum of two covalent radii.", "scale": "The calculation gives only differences, so each functional is made to match one measured line of each element, which no shift depends on: O 1s at 539.9 eV in H2O gas (as given by Ozaki et al., 2016); C 1s at 290.84 eV in CH4 gas (as given by Wang and Chong, 2025); Ti 2p3/2 at 453.8 eV from the Fermi level in titanium (as given by the X-Ray Data Booklet), with HSE06 made to match r²SCAN on TiCl4 gas instead. ", "known_errors": "Our lab check was on OH, water and small molecules on oxides, half of them on TiO₂. r²SCAN missed 14 measured shifts between two lines of one element in one sample by 0.30 eV on average, or 11% of their mean size (HSE06 by 0.31 eV and PBEsol by 0.29 eV), and by 1.1 at most, and had the right sign in 14 of the 14 of 0.2 eV or more. It missed 4 distances between lines of unlike elements by 0.34 eV on average, or 0.16% (HSE06 by 0.26 eV and PBEsol by 0.53 eV), and by 0.5 at most. That met our own marks. A transition metal's own line in a compound is less sure: r²SCAN missed 6 measured shifts of Ti, Cr, Fe and Co between gases by 0.45 eV on average, or 18% (HSE06 by 0.30 eV). The scale of Ti is set in a metallic crystal, and carries over to other materials less well. On such scales r²SCAN's binding energies of gases were off from measurements by -0.1 to +0.1 eV for Sn, -1.2 to -0.3 eV for Ti, -1.1 to -0.3 eV for Cr, +0.3 to +0.4 eV for Fe and +0.2 to +0.9 eV for Co (at most 0.3%), and no other element was tested. A distance between such a line and another element's has that error too, and shifts between like compounds should be surer. On the molecules by which we chose the PAW files, r²SCAN's shifts differed on average from those of all-electron PySCF, whose whole core relaxes, by 0.03 eV for O (2%; 8 molecules; 0.05 eV in the final-state part alone), 0.05 eV for C (1%; 10 molecules; 0.03 eV in the final-state part alone) and 0.09 eV for Ti (3%; 3 molecules; 0.10 eV in the final-state part alone). In tests on a few insulators and semiconductors, a line moved by 0.03 eV on average and 0.16 at most with the holes twice as far apart, at the same coverage (21 holes, in PBEsol); by 0.03 eV on average and 0.10 at most with a thicker slab (9 holes, in PBEsol); by 0.01 eV on average and 0.08 at most with a finer k-mesh (15 holes, in PBEsol); by 0.03 eV on average and 0.13 at most with a cutoff of 600 eV and exact projectors (9 holes, in r²SCAN). Between our thin slabs of one compound, the distance of the substrate's own lines from each other varies by up to about 0.4 eV (0.7 in SrTiO₃). No shift of a surface species from a free molecule was checked against measurements, and such a one also has the error of the face's vacuum level. The lines are for this coverage, and include the field of the species in the other cells. In three PBEsol tests outside metals, a quarter of the coverage moved a line by 0.14 to 0.37 eV, or 14 to 27% of the species' change to the vacuum level. A line also depends on its structure: bonds 0.02 Å shorter moved one molecule's Hf 4f by 0.22 eV.", "not_calculated": "The lines of 2 further sorts of atom in or beside the species.", "substrate": {"about": "Its own lines are of a hole on one atom near the clean slab's middle, which is only 5 Å under its outermost atoms, moved by their initial-state shifts to the mean of that element's atoms there.", "binding_energy_eV": {"Ti 2p3/2": {"r²SCAN": 463.5, "HSE06": 463.84, "PBEsol": 463.03}, "O 1s": {"r²SCAN": 535.65, "HSE06": 535.76, "PBEsol": 535.69}}, "standard_deviation_of_those_atoms'_levels_in_r²SCAN_eV": {"Ti": 0.06, "O": 0.12}, "electronic_permittivity_in_the_slab's_middle_in_r²SCAN": 5.7, "change_of_the_vacuum_level_from_the_clean_face's_in_r²SCAN_eV": -0.7}, "lines": [{"line": "O 1s", "atom": "O1", "which_is": "O in butanal, bonded to C, and to Ti of the surface", "atoms_like_it_with_itself": 1, "bond_lengths_ang": {"C": [1.38], "surface Ti": [1.86]}, "height_over_the_clean_face's_outermost_heavy_atom_ang": -0.6, "binding_energy_eV": {"r²SCAN": 536.98, "HSE06": 537.03, "PBEsol": 536.99}, "shifts": [{"from": "the substrate's own line", "eV": {"r²SCAN": 1.33, "HSE06": 1.27, "PBEsol": 1.3}, "initial-state_part_in_r²SCAN_eV": 0.35, "final-state_part_in_r²SCAN_eV": 0.98}, {"from": "free butanal's O bonded to C", "eV": {"r²SCAN": -1.22, "HSE06": -1.17, "PBEsol": -1.3}, "initial-state_part_in_r²SCAN_eV": 1.18, "final-state_part_in_r²SCAN_eV": -2.4}], "in_r²SCAN": {"bader_charge_without_and_with_the_hole_e": [-1.22, -0.73], "species'_gain_of_bader_electrons_with_the_hole": 0.36, "correction_for_the_hole's_images_already_included_eV": 2.51}}, {"line": "C 1s", "atom": "C2", "which_is": "C in butanal, bonded to H, O and C, and to O of the surface", "atoms_like_it_with_itself": 1, "bond_lengths_ang": {"H": [1.1], "O": [1.38], "C": [1.51], "surface O": [1.46]}, "height_over_the_clean_face's_outermost_heavy_atom_ang": 0.6, "binding_energy_eV": {"r²SCAN": 293.69, "HSE06": 293.88, "PBEsol": 293.57}, "shifts": [{"from": "free butanal's C bonded to H, O and C", "eV": {"r²SCAN": 0.04, "HSE06": 0.09, "PBEsol": -0.02}, "initial-state_part_in_r²SCAN_eV": 1.88, "final-state_part_in_r²SCAN_eV": -1.84}], "in_r²SCAN": {"bader_charge_without_and_with_the_hole_e": [0.99, -0.03], "species'_gain_of_bader_electrons_with_the_hole": 0.63, "correction_for_the_hole's_images_already_included_eV": 2.67}}, {"line": "C 1s", "atom": "C3", "which_is": "C in butanal, bonded to 2 H and 2 C", "atoms_like_it_with_itself": 2, "bond_lengths_ang": {"H": [1.1, 1.1], "C": [1.52, 1.52]}, "height_over_the_clean_face's_outermost_heavy_atom_ang": 1.8, "binding_energy_eV": {"r²SCAN": 290.61, "HSE06": 290.68, "PBEsol": 290.57}, "shifts": [{"from": "free butanal's C bonded to 2 H and 2 C (the one at 290.87 eV in r²SCAN, 1.52 and 1.52 Å from its heavy neighbours)", "eV": {"HSE06": -0.22, "PBEsol": -0.36}, "initial-state_part_in_r²SCAN_eV": 0.99, "final-state_part_in_r²SCAN_eV": -1.26}], "in_r²SCAN": {"bader_charge_without_and_with_the_hole_e": [0.02, -1.07], "species'_gain_of_bader_electrons_with_the_hole": 0.15, "correction_for_the_hole's_images_already_included_eV": 2.89}}, {"line": "C 1s", "atom": "C4", "which_is": "C in butanal, bonded to 3 H and C", "atoms_like_it_with_itself": 1, "bond_lengths_ang": {"H": [1.09, 1.09, 1.09], "C": [1.52]}, "height_over_the_clean_face's_outermost_heavy_atom_ang": 2.6, "binding_energy_eV": {"r²SCAN": 290.51, "HSE06": 290.56, "PBEsol": 290.46}, "shifts": [{"from": "free butanal's C bonded to 3 H and C", "eV": {"r²SCAN": -0.28, "HSE06": -0.23, "PBEsol": -0.36}, "initial-state_part_in_r²SCAN_eV": 0.73, "final-state_part_in_r²SCAN_eV": -1.01}], "in_r²SCAN": {"bader_charge_without_and_with_the_hole_e": [0.03, -1.11], "species'_gain_of_bader_electrons_with_the_hole": 0.11, "correction_for_the_hole's_images_already_included_eV": 3.05}}, {"line": "Ti 2p3/2", "atom": "Ti5", "which_is": "surface Ti bonded to 4 O, and to O of the species", "atoms_like_it_with_itself": 1, "bond_lengths_ang": {"O": [1.75, 1.93, 1.93, 1.96], "species O": [1.86]}, "height_over_the_clean_face's_outermost_heavy_atom_ang": -1.6, "binding_energy_eV": {"r²SCAN": 463.15, "HSE06": 463.41, "PBEsol": 462.72}, "shifts": [{"from": "the substrate's own line", "eV": {"r²SCAN": -0.35, "HSE06": -0.44, "PBEsol": -0.31}, "initial-state_part_in_r²SCAN_eV": -0.61, "final-state_part_in_r²SCAN_eV": 0.26}], "in_r²SCAN": {"bader_charge_without_and_with_the_hole_e": [2.28, 2.08], "correction_for_the_hole's_images_already_included_eV": 2.37}}, {"line": "O 1s", "atom": "O6", "which_is": "surface O bonded to H and Ti, and to C of the species", "atoms_like_it_with_itself": 1, "bond_lengths_ang": {"H": [0.98], "Ti": [2.13], "species C": [1.46]}, "hydrogen_bonds": ["donated to O, 2.17 Å from the H"], "height_over_the_clean_face's_outermost_heavy_atom_ang": 0.3, "binding_energy_eV": {"r²SCAN": 539.0, "HSE06": 539.12, "PBEsol": 538.94}, "shifts": [{"from": "the substrate's own line", "eV": {"r²SCAN": 3.35, "HSE06": 3.36, "PBEsol": 3.25}, "initial-state_part_in_r²SCAN_eV": 1.63, "final-state_part_in_r²SCAN_eV": 1.72}], "in_r²SCAN": {"bader_charge_without_and_with_the_hole_e": [-1.22, -0.77], "correction_for_the_hole's_images_already_included_eV": 2.58}}, {"line": "Ti 2p3/2", "atom": "Ti7", "which_is": "surface Ti bonded to 6 O", "atoms_like_it_with_itself": 2, "bond_lengths_ang": {"O": [1.86, 1.91, 1.93, 1.96, 2.01, 2.17]}, "height_over_the_clean_face's_outermost_heavy_atom_ang": -1.4, "binding_energy_eV": {"r²SCAN": 463.59, "HSE06": 463.9, "PBEsol": 463.14}, "shifts": [{"from": "the substrate's own line", "eV": {"r²SCAN": 0.09, "HSE06": 0.06, "PBEsol": 0.11}, "initial-state_part_in_r²SCAN_eV": -0.09, "final-state_part_in_r²SCAN_eV": 0.18}], "in_r²SCAN": {"bader_charge_without_and_with_the_hole_e": [2.35, 2.15], "range_of_the_like_atoms'_initial-state_shifts_from_this_one_eV": [0.0, 0.15], "correction_for_the_hole's_images_already_included_eV": 2.36}}, {"line": "O 1s", "atom": "O8", "which_is": "surface O bonded to 2 Ti", "atoms_like_it_with_itself": 1, "bond_lengths_ang": {"Ti": [1.71, 1.96]}, "height_over_the_clean_face's_outermost_heavy_atom_ang": -1.4, "binding_energy_eV": {"r²SCAN": 535.62, "HSE06": 535.67, "PBEsol": 535.68}, "shifts": [{"from": "the substrate's own line", "eV": {"r²SCAN": -0.03, "HSE06": -0.09, "PBEsol": -0.01}, "initial-state_part_in_r²SCAN_eV": -0.22, "final-state_part_in_r²SCAN_eV": 0.19}], "in_r²SCAN": {"bader_charge_without_and_with_the_hole_e": [-1.04, -0.67], "correction_for_the_hole's_images_already_included_eV": 2.34}}], "agreement_of_the_functionals": {"shifts_whose_sign_they_agree_on": 6, "shifts_whose_sign_they_disagree_on": 0, "other_shifts_within_0.1_eV_of_zero_in_one_or_more": 3, "their_mean_span": "0.10 eV, or 13% of the shifts' mean size"}, "clean_face's_top_atoms'_binding_energies_in_r²SCAN_eV": ["O bonded to H and Ti, 0.1 Å deep: 536.17", "O bonded to H and Ti, 0.1 Å deep: 536.97", "Ti bonded to 5 O, 1.7 Å deep: 463.21", "O bonded to 2 Ti, 0.9 Å deep: 535.73", "O bonded to 3 Ti, 1.9 Å deep: 535.79", "O bonded to 3 Ti, 3.5 Å deep: 535.63"], "structure": {"about": "In Å, with z along the outward normal. The atoms with lines are numbered, and the rest of the species and the slab's nearest atoms follow.", "cell_ang": [[11.325, 0.0, 0.0], [0.0, 11.325, 0.0], [0.0, 0.0, 25.0]], "atoms": ["O1 0.00 0.00 0.00", "C2 -0.18 -0.63 1.21", "C3 -1.21 1.40 2.34", "C4 -2.38 1.91 3.17", "Ti5 0.02 1.53 -1.06", "O6 -0.43 -2.04 0.92", "Ti7 0.09 5.08 -0.83", "O8 0.00 7.04 -0.83", "C -1.33 -0.09 2.03", "H -2.29 2.98 3.36", "H -2.43 1.39 4.13", "H -3.32 1.74 2.65", "H -1.17 1.97 1.41", "H -0.26 1.59 2.86", "H -2.26 -0.27 1.48", "H -1.38 -0.66 2.96", "H 0.76 -0.63 1.77", "H -1.38 -2.25 1.03", "Ti 0.05 8.73 -1.09", "O -0.01 3.20 -0.50", "O 0.52 5.29 0.97", "O 1.90 1.42 -1.46", "O -1.87 1.43 -1.46", "O 1.92 4.99 -1.43", "O 0.02 1.40 -3.01", "O -1.86 5.08 -1.34", "O 0.02 5.16 -2.99", "O -3.74 -0.21 -0.36", "H 0.54 4.44 1.43", "O -1.81 9.21 -1.45", "O 0.05 8.84 -3.02", "O 1.88 9.16 -1.35", "O -3.42 -2.83 0.58", "Ti -1.84 1.41 -3.41", "Ti 1.89 1.42 -3.42", "Ti 1.88 5.17 -3.37", "H 2.66 5.73 0.87", "Ti -1.83 5.17 -3.34", "Ti -3.71 -1.91 -0.93", "O -3.75 3.10 -0.36", "Ti -3.75 1.44 -1.14"]}, "run_times": ["the ground state of a slab in VASP, in PBEsol and then r²SCAN, with its answer to a field (139 atoms): 1,322 s on 16 vCPUs (AMD EPYC).", "the ground state of a slab in VASP, in PBEsol and then r²SCAN and then HSE06 (139 atoms): 3,198 s on 16 vCPUs (Intel Xeon).", "a core hole of a slab in VASP, in PBEsol and then r²SCAN, 8 runs (139 atoms): 663 to 1,425 s each on 16 vCPUs (AMD EPYC, Intel Xeon).", "a core hole of a slab in VASP, in PBEsol and then r²SCAN and then HSE06, 8 runs (139 atoms): 1,797 to 3,532 s each on 16 vCPUs (AMD EPYC, Intel Xeon)."]}